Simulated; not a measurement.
{"formula": "ZnIn2Se4", "space_group": "I-42m", "property": "relaxed structure and formation energy", "method": {"name": "r²SCAN+rVV10", "program": "dft"}, "notes": ["A learned potential took the relaxation's first steps, and DFT finished it. No distortion of lower symmetry was looked for, except any that an order of spins or orbitals brings, so the crystal may be unstable against one.", "The hull is built from a list of measured and predicted phases of these elements, in the same method. Most of those were relaxed by a learned potential and then loosely by DFT, which in a few left the potential's cell as it was.", "The formation energy is relative to hcp Zn, fcc In and trigonal Se.", "The relaxed crystal is itself among the listed phases, one from the Materials Project.", "The gap in r²SCAN+rVV10 is typically 20 to 30% too narrow, by our tests."], "values": {"formation_energy_eV_per_atom": -0.736, "energy_above_hull_meV_per_atom": 0, "cohesive_energy_eV_per_atom": 3.28, "band_gap_eV": 1.34, "gap_is_direct": true, "least_direct_gap_eV": 1.34, "density_g_per_cm3": 5.39, "volume_Å3_per_atom": 26.91, "magnetic_order": "none", "dimensions_of_bonding": 3, "is_polar": false, "nearest_neighbours_Å": {"Zn–Se": 2.46, "In–Se": 2.6}, "neighbours": {"Zn": "4 Se at 2.46 Å [ZnSe₄ tetrahedron, angles 104 to 120°]", "In": "4 Se at 2.60 Å [InSe₄ tetrahedron, angles 103 to 113°]", "Se": "1 Zn at 2.46 Å and 2 In at 2.60 Å"}, "lowest_mixture_of_other_formulas": [{"formula": "In2Se3", "space_group": "I4_1/amd", "share_of_atoms": 0.714, "formation_energy_eV_per_atom": -0.674, "structure_is_by_analogy": true}, {"formula": "ZnSe", "space_group": "F-43m", "share_of_atoms": 0.286, "formation_energy_eV_per_atom": -0.828, "structure_is_from": "the Materials Project"}], "energy_above_that_mixture_meV_per_atom": -18}, "measured": ["Measured on Zn(InSe2)2 (I-42m): band gap 1.82 eV (film, 293 K, optical absorption).", "Measured on ZnIn2Se4 (I-42m): band gap 2.0 eV (film, 295 K, optical absorption).", "Measured on ZnIn2Se4 (tetragonal): density 5.36 g/cm³ (experimental density).", "Measured on ZnIn2Se4 (tetragonal): density 5.36 g/cm³ (directly measured).", "Measured on ZnIn2Se4 (defect chalcopyrite, I-4): density 5.44 g/cm³.", "Measured on ZnIn2Se4 (I-4): volume 26.60 Å³/atom (diffraction)."], "structure": {"cell": {"a": 5.763, "c": 11.343}, "sites": [["Zn", "2a", 0, 0, 0], ["In", "4d", 0, 0.5, 0.25], ["Se", "8i", 0.238, 0.238, 0.3918]], "relaxed_in": "r²SCAN+rVV10", "before_relaxation": {"source": "a calculated one from the Alexandria database", "space_group": "I-42m", "cell": {"a": 5.865, "c": 11.555}, "sites": [["Zn", "2a", 0, 0, 0], ["In", "4d", 0, 0.5, 0.25], ["Se", "8i", 0.2396, 0.2396, 0.3909]]}}, "notes_on_the_results": {"notes": ["Through its 4 Se, Zn shares corners with 8 In. Through its 4 Se, In shares corners with 4 Zn and 4 In (In–Se–In 103°).", "Another structure of this formula, a measured one (COD 1537376) in space group I-4, lies 1 meV per atom below the crystal, which counts as a tie, and has nearly the same volume.", "No moments survive from a start with parallel spins.", "The band gap is direct, at Γ."], "on_the_method": {"known_error": "On compounds with a large volume per atom in our tests, it missed measured formation enthalpies by 0.06 eV per atom and volumes by 1.7% on average. Its competing phases and elements may have used any of our builds. Put on one zero, their energies agreed within 0.13 meV per atom in nine of ten, but about one magnetic run in fifty ended in another state."}}, "run_times": {"relaxation_and_ground_state": ["The learned potential PET-MAD, first guess at the structure, which DFT may not use (7 atoms): 16 s on 4 vCPUs (AMD EPYC).", "r²SCAN+rVV10 single point, 2 runs (7 atoms): 11 s (75 k-points, spin-polarised) and 12 s (200 k-points) on 4 vCPUs (AMD EPYC).", "r²SCAN+rVV10 relaxation (7 atoms, 75 k-points, 6 steps): 17 s on 4 vCPUs (AMD EPYC).", "r²SCAN+rVV10 single point with band energies, 2 runs (7 atoms, 75 k-points): 7 s (bands at 3 k-points) and 12 s (bands at 49 k-points) on 4 vCPUs (AMD EPYC).", "Together these used 5.0 vCPU-minutes."]}}